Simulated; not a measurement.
{"formula": "La2SeSF2", "space_group": "P4mm", "property": "elastic stiffness", "method": {"name": "r²SCAN, from the stresses under strains of about 1% with the atoms relaxed, at 0 K", "program": "dft", "known_error": "In our tests of r²SCAN on semiconductors and insulators without moments, the bulk modulus was typically 6% from the measured one (167 crystals), and the shear modulus 4%, mostly too high (57)."}, "notes": ["The constants are the independent ones, in Voigt's notation, with x along a and y in the plane of a and b.", "The first three moduli are a polycrystal's, as Hill's means of Reuss's and Voigt's bounds, and they give the sound speeds and the Debye temperature. The hydrostatic bulk modulus is a single crystal's, in the limit of zero pressure. The minimum conductivity is Cahill's estimate of what vibrations alone would carry in the same solid fully disordered, at high temperature, and isn't the crystal's.", "An elastically stable crystal can still have unstable vibrations.", "The remaining notes are on the crystal's structure and ground state.", "The gap in r²SCAN is typically 20 to 30% too narrow, by our tests."], "values": {"bulk_modulus_GPa": 92.9, "shear_modulus_GPa": 42.9, "young_modulus_GPa": 111, "poisson_ratio": 0.3, "elastically_stable": true, "elastic_constants_GPa": {"C11": 152, "C12": 64.6, "C13": 70.9, "C33": 122, "C44": 45.3, "C66": 54.9}, "density_g_per_cm3": 5.94, "hydrostatic_bulk_modulus_GPa": 92.6, "bulk_modulus_bounds_GPa": [92.6, 93.3], "shear_modulus_bounds_GPa": [42.0, 43.8], "universal_anisotropy_index": 0.22, "bulk_over_shear_modulus": 2.17, "young_moduli_along_x_y_z_GPa": [106, 106, 76.0], "linear_compressibilities_along_x_y_z_per_TPa": [3.13, 3.13, 4.55], "longitudinal_sound_speed_km_per_s": 5.03, "transverse_sound_speed_km_per_s": 2.69, "mean_sound_speed_km_per_s": 3.0, "debye_temperature_K": 330, "minimum_lattice_thermal_conductivity_W_per_m_K": 0.79}, "structure": {"cell": {"a": 4.106, "c": 7.08}, "sites": [["La", "1a", 0, 0, 0], ["La", "1b", 0.5, 0.5, 0.4475], ["Se", "1a", 0, 0, 0.5746], ["S", "1b", 0.5, 0.5, 0.8783], ["F", "2c", 0.5, 0, 0.2232]], "relaxed_in": "r²SCAN", "starting_structure": "a calculated one from the Open Quantum Materials Database"}, "ground_state": {"method": "r²SCAN", "program": "dft", "energy_above_hull_meV_per_atom": 14, "magnetic_order": "none"}, "run_times": {"this_property": ["r²SCAN relaxation in a fixed cell for the elastic constants, 4 runs (6 atoms, 150 k-points, 4 steps): 22 to 27 s each on 4 vCPUs (AMD EPYC), summing to 97 s."]}}